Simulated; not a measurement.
{"formula": "RbClF4", "space_group": "C2/c", "property": "band gap", "method": {"name": "HSE06, without phonons or spin–orbit coupling, but for the values that name the coupling", "program": "dft"}, "notes": ["HSE06's band edges were sought on its k-mesh, at points where the ground state's bands lie at or near their edges, and where its own levels pointed to a narrower gap. So a place that symmetry doesn't fix is usually taken from those bands, and is only rough.", "Coordinates of k are in the reciprocal axes of the conventional cell."], "structure": {"cell": {"a": 10.367, "b": 4.874, "c": 8.613, "beta": 102.32}, "sites": [["Rb", "4e", 0, 0.2311, 0.25], ["Cl", "4c", 0.25, 0.25, 0], ["F", "8f", 0.0711, 0.2667, 0.9341], ["F", "8f", 0.2313, 0.0243, 0.6354]], "relaxed_in": "r²SCAN", "starting_structure": "a calculated one from the Alexandria database"}, "values": {"band_gap_eV": 5.64, "gap_type": "indirect", "valence_top_at": "near k = (0.94, 0.29, 0)", "conduction_bottom_at": "zone-boundary point k = (0.5, 0.5, −0.5)", "least_direct_gap_eV": 5.67, "least_direct_gap_at": "near k = (0.53, 0.34, 0.06)", "band_gap_with_spin_orbit_eV": 5.64}, "ground_state": {"method": "r²SCAN", "program": "dft", "energy_above_hull_meV_per_atom": 0, "band_gap_eV": 4.11, "magnetic_order": "none"}, "notes_on_the_results": {"notes": ["Spin–orbit coupling doesn't change the gap in r²SCAN on this structure, and so is taken not to change HSE06's."], "on_the_method": {"known_error": "In our tests on ten ionic halides to which it gave 4 to 6 eV, HSE06 was 1.1 to 2.6 eV narrower than the measured band gap."}}, "run_times": {"this_property": ["HSE06 single point with band energies (12 atoms, 30 k-points, bands at 6 k-points): 21 s on 16 vCPUs (Intel Xeon).", "r²SCAN+SOC single point with band energies (12 atoms, 50 k-points, with a search for the band edges over many further k-points): 5 s on 16 vCPUs (AMD EPYC).", "Together these used 6.9 vCPU-minutes.", "Of these, the runs added for a study of the band edges with spin–orbit coupling (methods run: r²SCAN+SOC) used 80 vCPU-seconds.", "A calculation may also rest on runs that weren't added for it."]}}